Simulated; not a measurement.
{"formula": "LaAu2Al3", "space_group": "C2/m", "property": "Mössbauer parameters", "of": {"nucleus": "197Au"}, "method": {"name": "r²SCAN", "program": "dft", "known_error": "Those of linear gold(I) were 11 to 38% too small, and those of square-planar gold(III) up to 1.9 mm/s off, most of all where the measured one is near zero."}, "notes": ["Spin–orbit coupling is left out, which can move the gradients at and beside Au. In our tests it moved some heavy elements' by next to nothing, and Bi's in Bi₂Se₃ by over half.", "The line was fitted to shifts from −1.47 to +2.45 mm/s, so one outside that range may be further off."], "structure": {"cell": {"a": 16.951, "b": 4.287, "c": 10.279, "beta": 105.18}, "sites": [["La", "2a", 0, 0, 0], ["La", "4i", 0.1564, 0, 0.7055], ["Au", "4i", 0.1997, 0, 0.1167], ["Au", "4i", 0.3521, 0, 0.5423], ["Au", "4i", 0.4785, 0, 0.2237], ["Al", "2d", 0, 0.5, 0.5], ["Al", "4i", 0.0449, 0, 0.3615], ["Al", "4i", 0.212, 0, 0.3767], ["Al", "4i", 0.3354, 0, 0.0399], ["Al", "4i", 0.3694, 0, 0.7999]], "relaxed_in": "r²SCAN", "starting_structure": "a calculated one from the Alexandria database"}, "values": {"sites": {"Au1": {"isomer_shift_mm_per_s": null, "quadrupole_splitting_mm_per_s": 1.27, "Vzz_1e21_V_per_m2": 11.4, "asymmetry": 0.54, "Vzz_axis": "at 27° to its shortest bond (to Al)"}, "Au2": {"isomer_shift_mm_per_s": null, "quadrupole_splitting_mm_per_s": 1.11, "Vzz_1e21_V_per_m2": 9.7, "asymmetry": 0.69, "Vzz_axis": "at 20° to its shortest bond (to Al)"}, "Au3": {"isomer_shift_mm_per_s": null, "quadrupole_splitting_mm_per_s": -1.03, "Vzz_1e21_V_per_m2": -9.38, "asymmetry": 0.44, "Vzz_axis": "at 18° to its shortest bond (to Al)"}}}, "ground_state": {"method": "r²SCAN", "program": "dft", "energy_above_hull_meV_per_atom": 33, "magnetic_order": "none"}, "notes_on_the_results": {"notes": ["The parameters are for atoms at rest. Velocities are for the γ ray of 77.3 keV. The splitting has the sign of eQVzz, for the ground level's tabulated quadrupole moment Q of +547 mb (Stone, IAEA, INDC(NDS)-0833, 2021). A site's number counts its element's sites in the structure's order.", "At Au1 the isomer shift comes out as +4.75 mm/s.", "At Au2 the isomer shift comes out as +5.00 mm/s.", "At Au3 the isomer shift comes out as +5.04 mm/s.", "By Löwdin's projections in the DFT code, Au1's d orbitals hold 9.53 electrons, and dxy + dx²−y² − (dxz + dyz)/2 − dz² is +0.01, with z along the axis of Vzz; Au2's d orbitals hold 9.52 electrons, and dxy + dx²−y² − (dxz + dyz)/2 − dz² is −0.01, with z along the axis of Vzz; Au3's d orbitals hold 9.54 electrons, and dxy + dx²−y² − (dxz + dyz)/2 − dz² is +0.01, with z along the axis of Vzz. These counts move charge from anions to cations, so they compare only between sites with like neighbours, and to about 0.03 electron. A positive imbalance makes Vzz more positive, but uneven p orbitals, which aren't counted, often outweigh it.", "The isomer shift is against a source in Pt, from the density at the nucleus by a straight line that is fitted to the measured shifts of 12 sites. It misses those by nearly a fifth of their range, so the shift isn't given as a value."]}, "run_times": {"this_property": ["r²SCAN single point with electric field gradients (18 atoms, 540 k-points): 74 s on 16 vCPUs (Intel Xeon).", "r²SCAN single point with electric field gradients on a coarser k-mesh as a check (18 atoms, 288 k-points): 2.4 min on 4 vCPUs (Intel Xeon).", "r²SCAN single point (18 atoms, 288 k-points): 23 s on 16 vCPUs (AMD EPYC).", "Together these used 35 vCPU-minutes."]}}